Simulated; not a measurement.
{"material": "CoAl(110) on TiC(001) (rock salt structure)", "family": "metal films on conducting carbides and nitrides", "design": {"metal": "CoAl(110)", "substrate": "TiC(001)"}, "interface": "CoAl(110) on TiC(001) (rock salt structure)", "metal_structure": "caesium chloride", "model": "A clean film on a clean face, at 0 K. It is strained to a common cell with at least six of its atoms to a layer, and never to a smaller one or a multiple of that, even where the two lattices match, so it usually meets the face at many different sites. The work of adhesion is the work to part them, or twice the metal's surface energy if that is less. The contact angle follows from it by the Young–Dupré equation.", "method": "r²SCAN+rVV10 with PAW at 450 eV, in the DFT code. The learned potential PET-MAD searched for the face's reconstruction and the film's placing, and DFT relaxed the lowest that it found, with the ceramic's lower half held and the film's outer layers rigid. There is no dipole correction. Each material's crystal and surface energy, and an insulator's band edges, were calculated once beforehand, and aren't among this design's timed runs.", "check_against_measurements": {"summary": "The work of adhesion was compared with published wetting, mostly read at second hand (Samsonov 1980, Xiao 1996, Nicholas 1998, Frage 2002, and others). Nearly all is of liquid drops, whose works were divided by 0.78, the median ratio of the liquids' measured tensions to the calculated surface energies. Only six pairs on these crystals were scored, too few for a verdict. Changes between Ag, Cu, Co and Ni on TiN were 0.89 J/m² off, against 1.68 for predicting none. The one change of substrate was 2.7 J/m² off, against a single doubtful angle for Co on ZrN, so the least change is supported only for a change of metal. On TiN and TiC, Ag, Cu, Co and Sn came out 0.5 to 1.2 J/m² too high. Pairs that reacted in the laboratory or were disputed were left out, though some are allowed here, such as Co on TiC. The angle was not scored, and the height is unchecked. Those six are all on the rock salt structure. Two that were found later, Cu on Mo₂C and Ag on Ti₂SnC, were missed by 0.1 and 0.2 J/m². The second was calculated to wet fully, so its value is just twice silver's surface energy. The other structures are unchecked, as are films of Sb, Bi and compounds.", "properties": {"work of adhesion": {"bar": "missed, with an error in a change of 1.30 J/m² where at most 0.45 was allowed, on 4 independent changes where 8 were needed", "least_change_taken_as_resolved": "1.5 J/m²"}}}, "warnings": ["The film is perfectly ordered, and none of its elements is let gather at a face. Its contact angle is only formal."], "work_of_adhesion_J_per_m2": 2.79, "work_to_part_J_per_m2": 2.79, "work_to_part_before_sides_relax_J_per_m2": 4.01, "work_to_part_by_PET_MAD_J_per_m2": 2.59, "given_back_as_sides_relax_J_per_m2": {"film": 0.48, "ceramic": 0.73}, "contact_angle_degrees": 87, "metal_surface_energy_J_per_m2": 2.67, "ceramic_surface_energy_mean_of_both_faces_J_per_m2": 2.1, "first_layer_above_highest_ceramic_atom_angstrom": 1.58, "first_layer_to_nearest_ceramic_atom": {"Al–C": {"least_angstrom": 2.07, "mean_angstrom": 2.24, "film_atoms": 5, "film_atoms_near_the_least": 5, "near_means_within_angstrom": 0.35}, "Al–Ti": {"least_angstrom": 2.56, "mean_angstrom": 2.66, "film_atoms": 5, "film_atoms_near_the_least": 5, "near_means_within_angstrom": 0.35}, "Co–C": {"least_angstrom": 2.03, "mean_angstrom": 2.1, "film_atoms": 5, "film_atoms_near_the_least": 5, "near_means_within_angstrom": 0.35}, "Co–Ti": {"least_angstrom": 2.4, "mean_angstrom": 2.55, "film_atoms": 5, "film_atoms_near_the_least": 5, "near_means_within_angstrom": 0.35}}, "in_the_top_angstrom_of_a_cell_of_the_bare_face": "1 C and 1 Ti", "area_angstrom2": 56.0, "film_principal_strains": [0.0287, -0.0302], "angle_as_laid_between_film_shortest_in_plane_bond_and_face_shortest_repeat_degrees": 7.1, "k_mesh": [4, 3, 1], "crystals": ["CoAl is indexed in Pm-3m, with a = 2.818 Å, as DFT relaxed it. It started from the Materials Project's entry mp-284, which PET-MAD relaxed first."], "structure_relaxed_by_PET_MAD": {"cell_angstrom": [[3.055, 6.111, 0.0], [-6.111, 6.111, 0.0], [0.0, 0.0, 25.644]], "elements": ["C", "C", "C", "C", "C", "C", "Ti", "Ti", "Ti", "Ti", "Ti", "Ti", "C", "C", "C", "C", "C", "C", "Ti", "Ti", "Ti", "Ti", "Ti", "Ti", "C", "C", "C", "C", "C", "C", "Ti", "Ti", "Ti", "Ti", "Ti", "Ti", "C", "C", "C", "C", "C", "C", "Ti", "Ti", "Ti", "Ti", "Ti", "Ti", "Al", "Al", "Al", "Al", "Al", "Co", "Co", "Co", "Co", "Co", "Al", "Al", "Al", "Al", "Al", "Co", "Co", "Co", "Co", "Co", "Al", "Al", "Al", "Al", "Al", "Co", "Co", "Co", "Co", "Co", "Al", "Al", "Al", "Al", "Al", "Co", "Co", "Co", "Co", "Co"], "positions_angstrom": [[-1.527, 4.582, 5.5], [-1.527, 7.637, 5.5], [-1.527, 10.692, 5.5], [-4.583, 7.637, 5.5], [1.528, 4.582, 5.5], [1.528, 7.637, 5.5], [-3.055, 3.055, 5.599], [-3.055, 6.11, 5.599], [-3.055, 9.166, 5.599], [-6.11, 6.11, 5.599], [0.0, 3.055, 5.599], [0.0, 6.11, 5.599], [-3.055, 3.055, 7.687], [-3.055, 6.111, 7.687], [-3.055, 9.166, 7.687], [0.0, 0.0, 7.687], [0.0, 3.055, 7.687], [0.0, 6.111, 7.687], [-1.528, 4.583, 7.687], [-1.528, 7.638, 7.687], [-4.583, 4.583, 7.687], [-4.583, 7.638, 7.687], [1.528, 4.583, 7.687], [-1.528, 1.528, 7.687], [-1.511, 4.58, 9.836], [-1.517, 7.632, 9.833], [-4.598, 4.585, 9.832], [-4.598, 7.642, 9.879], [1.528, 4.593, 9.884], [-1.518, 1.51, 9.888], [-3.05, 3.045, 9.824], [-3.053, 6.12, 9.803], [-3.062, 9.168, 9.836], [0.001, 0.013, 9.795], [0.002, 3.06, 9.833], [0.004, 6.101, 9.792], [-3.061, 3.068, 12.012], [-3.038, 6.098, 11.916], [-3.045, 9.143, 12.148], [0.035, -0.049, 12.53], [-0.016, 3.1, 12.337], [0.013, 6.109, 12.466], [-1.606, 4.583, 11.894], [-1.543, 7.658, 11.881], [-4.533, 4.574, 11.849], [-4.509, 7.63, 11.972], [1.526, 4.574, 11.936], [-1.55, 1.54, 11.933], [-2.984, 5.966, 13.987], [-4.777, 9.461, 14.235], [-0.476, 7.185, 14.222], [-2.448, 10.81, 14.229], [-4.15, 14.618, 14.286], [-6.696, 10.852, 14.052], [-2.664, 8.413, 14.091], [-4.48, 12.138, 14.036], [-0.207, 9.578, 13.986], [-5.234, 7.059, 14.209], [-2.042, 4.142, 16.094], [-3.867, 7.746, 16.141], [-5.696, 11.457, 16.156], [-1.428, 9.004, 16.126], [-3.292, 12.648, 16.196], [-1.75, 6.556, 16.113], [-3.579, 10.203, 16.187], [-5.408, 13.906, 16.179], [-1.111, 11.428, 16.125], [-6.005, 9.005, 16.201], [-2.96, 5.94, 18.151], [-4.793, 9.606, 18.151], [-0.515, 7.162, 18.151], [-2.348, 10.828, 18.151], [-4.182, 14.495, 18.151], [-6.931, 10.828, 18.151], [-2.654, 8.384, 18.151], [-4.487, 12.05, 18.151], [-0.21, 9.606, 18.151], [-5.098, 7.162, 18.151], [-2.043, 4.107, 20.144], [-3.876, 7.773, 20.144], [-5.709, 11.44, 20.144], [-1.432, 8.995, 20.144], [-3.265, 12.662, 20.144], [-1.737, 6.551, 20.144], [-3.57, 10.217, 20.144], [-5.404, 13.884, 20.144], [-1.126, 11.44, 20.144], [-6.015, 8.995, 20.144]]}, "structure_relaxed_by_DFT": {"cell_angstrom": [[3.055, 6.111, 0.0], [-6.111, 6.111, 0.0], [0.0, 0.0, 25.644]], "elements": ["C", "C", "C", "C", "C", "C", "Ti", "Ti", "Ti", "Ti", "Ti", "Ti", "C", "C", "C", "C", "C", "C", "Ti", "Ti", "Ti", "Ti", "Ti", "Ti", "C", "C", "C", "C", "C", "C", "Ti", "Ti", "Ti", "Ti", "Ti", "Ti", "C", "C", "C", "C", "C", "C", "Ti", "Ti", "Ti", "Ti", "Ti", "Ti", "Al", "Al", "Al", "Al", "Al", "Co", "Co", "Co", "Co", "Co", "Al", "Al", "Al", "Al", "Al", "Co", "Co", "Co", "Co", "Co", "Al", "Al", "Al", "Al", "Al", "Co", "Co", "Co", "Co", "Co", "Al", "Al", "Al", "Al", "Al", "Co", "Co", "Co", "Co", "Co"], "positions_angstrom": [[-1.527, 4.582, 5.5], [-1.527, 7.637, 5.5], [-1.527, 10.692, 5.5], [-4.583, 7.637, 5.5], [1.528, 4.582, 5.5], [1.528, 7.637, 5.5], [-3.055, 3.055, 5.599], [-3.055, 6.11, 5.599], [-3.055, 9.166, 5.599], [-6.11, 6.11, 5.599], [0.0, 3.055, 5.599], [0.0, 6.11, 5.599], [-3.055, 3.055, 7.687], [-3.055, 6.111, 7.687], [-3.055, 9.166, 7.687], [0.0, 0.0, 7.687], [0.0, 3.055, 7.687], [0.0, 6.111, 7.687], [-1.528, 4.583, 7.687], [-1.528, 7.638, 7.687], [-4.583, 4.583, 7.687], [-4.583, 7.638, 7.687], [1.528, 4.583, 7.687], [-1.528, 1.528, 7.687], [-1.512, 4.578, 9.833], [-1.518, 7.632, 9.826], [-4.599, 4.588, 9.828], [-4.595, 7.644, 9.86], [1.526, 4.595, 9.875], [-1.518, 1.515, 9.879], [-3.051, 3.036, 9.82], [-3.053, 6.119, 9.81], [-3.058, 9.174, 9.82], [-0.006, 0.014, 9.768], [0.004, 3.053, 9.819], [0.009, 6.099, 9.775], [-3.06, 3.072, 12.019], [-3.04, 6.101, 11.937], [-3.042, 9.137, 12.114], [0.04, -0.068, 12.578], [-0.005, 3.1, 12.318], [0.006, 6.116, 12.49], [-1.594, 4.578, 11.9], [-1.55, 7.651, 11.883], [-4.538, 4.574, 11.859], [-4.513, 7.649, 11.959], [1.537, 4.577, 11.948], [-1.558, 1.537, 11.954], [-2.986, 5.969, 14.005], [-4.789, 9.46, 14.26], [-0.479, 7.194, 14.248], [-2.435, 10.804, 14.266], [-4.16, 14.633, 14.32], [-6.708, 10.875, 14.076], [-2.672, 8.418, 14.092], [-4.48, 12.127, 14.066], [-0.195, 9.573, 14.003], [-5.274, 7.071, 14.204], [-2.042, 4.141, 16.125], [-3.875, 7.742, 16.155], [-5.703, 11.455, 16.185], [-1.435, 9.001, 16.152], [-3.289, 12.649, 16.224], [-1.755, 6.559, 16.137], [-3.585, 10.208, 16.207], [-5.411, 13.904, 16.202], [-1.11, 11.421, 16.149], [-6.008, 9.001, 16.23], [-2.961, 5.937, 18.183], [-4.794, 9.603, 18.183], [-0.517, 7.159, 18.183], [-2.35, 10.825, 18.183], [-4.183, 14.492, 18.183], [-6.933, 10.825, 18.183], [-2.655, 8.381, 18.183], [-4.488, 12.047, 18.183], [-0.211, 9.603, 18.183], [-5.1, 7.159, 18.183], [-2.044, 4.104, 20.175], [-3.877, 7.77, 20.175], [-5.711, 11.436, 20.175], [-1.433, 8.992, 20.175], [-3.266, 12.658, 20.175], [-1.739, 6.548, 20.175], [-3.572, 10.214, 20.175], [-5.405, 13.881, 20.175], [-1.128, 11.436, 20.175], [-6.016, 8.992, 20.175]]}, "notes_on_the_results": {"warnings": ["The ceramic's top, from which the height is taken, is at its highest C, and 0.54 Å above the bare face's. Of the atoms in its outer 1 Å, 3 of 6 C have risen by 0.28 to 0.54 Å. The rest have kept their heights within 0.1 Å."]}, "run_times": ["search of a film's placings with PET-MAD (88 atoms): 58 s on 16 vCPUs (AMD EPYC).", "r²SCAN+rVV10 relaxation of a slab, 5 runs (40 to 88 atoms): 32 to 252 s each on 16 vCPUs (AMD EPYC, Intel Xeon)."]}